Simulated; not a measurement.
{"formula": "Cs2PdAuO4", "space_group": "Amm2", "property": "relaxed structure and formation energy", "method": {"name": "r²SCAN", "program": "our DFT code", "known_error": "On oxides and halides in our tests, it missed measured formation enthalpies by 0.07 eV per atom and volumes by 1% on average. Its competing phases and elements may have used any of our builds. Put on one zero, their energies agreed within 0.13 meV per atom in nine of ten, but about one magnetic run in fifty ended in another state."}, "notes": ["A learned potential took the relaxation's first steps, and DFT finished it. No distortion of lower symmetry was looked for, except any that an order of spins or orbitals brings, so the crystal may be unstable against one.", "The values with spin–orbit coupling rest on a further run, with no atom moved and the spins started along c. All the others leave it out. In our tests on six compounds, our DFT code and VASP differed by 0.01 eV per atom on average in the coupling's effect on the formation energy.", "The hull is built from a list of measured and predicted phases of these elements, in the same method. Most of those were relaxed by a learned potential and then loosely by DFT, which in a few left the potential's cell as it was.", "In our tests the cohesive energies of 22 transition metals missed by 0.4 eV per atom on average, and a compound carries its elements' errors in proportion.", "A label such as Cs1 counts that element's sites, in the structure's order.", "The formation energy is relative to bcc Cs, fcc Pd (ferromagnetic in r²SCAN, unlike the real metal; the moments lower that metal by about 10 meV per Pd atom), fcc Au and O₂ molecules.", "Our list of phases has no other structure of this formula, so none was compared.", "r²SCAN can choose the wrong magnetic order, or give one to a crystal that really has none."], "caution": "Some of these results are doubtful; see the notes after them.", "values": {"formation_energy_eV_per_atom": -0.917, "energy_above_hull_meV_per_atom": 27, "cohesive_energy_eV_per_atom": 3.45, "band_gap_eV": 0.11, "gap_is_direct": false, "least_direct_gap_eV": 0.14, "density_g_per_cm3": 5.38, "volume_Å3_per_atom": 24.41, "magnetic_order": "ferromagnetic", "kind_of_order_is_decided_in_this_method": false, "net_moment_μB_per_formula_unit": 1.0, "formation_energy_with_spin_orbit_eV_per_atom": -0.933, "band_gap_with_spin_orbit_eV": 0.11, "dimensions_of_bonding": 3, "is_polar": true, "nearest_neighbours_Å": {"Pd–O": 1.98, "Au–O": 1.99, "Cs–O": 2.98}, "neighbours": {"Cs1": "6 O (2 at 2.99 and 4 at 3.18 Å)", "Cs2": "6 O (2 at 2.98 and 4 at 3.18 Å)", "Pd": "4 O (2 at 1.98 and 2 at 1.99 Å) [PdO₄ square, angles 82 to 100°]", "Au": "4 O at 1.99 Å [AuO₄ square, angles 82 to 100°]", "O1": "1 Pd at 1.98 Å, 1 Au at 1.99 Å (Pd–O–Au 98°) and 3 Cs (1 at 2.98 and 2 at 3.18 Å)", "O2": "1 Pd at 1.99 Å, 1 Au at 1.99 Å (Pd–O–Au 98°) and 3 Cs (1 at 2.99 and 2 at 3.18 Å)"}, "shortest_distances_of_other_pairs_Å": {"Pd–Au": 2.99, "Cs–Pd": 3.55, "Cs–Au": 3.56}, "lowest_mixture_of_other_formulas": [{"formula": "CsAuO2", "space_group": "Cmcm", "share_of_atoms": 0.5, "formation_energy_eV_per_atom": -0.898, "structure_is_from": "the Materials Project"}, {"formula": "CsPd2O3", "space_group": "R-3m", "share_of_atoms": 0.25, "formation_energy_eV_per_atom": -0.891, "structure_is_by_analogy": true}, {"formula": "Cs3Pd2O4", "space_group": "Cmcm", "share_of_atoms": 0.188, "formation_energy_eV_per_atom": -1.131, "structure_is_by_analogy": true}, {"formula": "CsO2", "space_group": "C2/c", "share_of_atoms": 0.062, "formation_energy_eV_per_atom": -0.957, "structure_is_from": "our own calculations"}], "energy_above_that_mixture_meV_per_atom": 27}, "structure": {"cell": {"a": 5.987, "b": 5.199, "c": 12.549}, "sites": [["Cs", "2a", 0, 0, 0], ["Cs", "2b", 0.5, 0, 0.3825], ["Pd", "2a", 0, 0, 0.693], ["Au", "2b", 0.5, 0, 0.6887], ["O", "4c", 0.2448, 0, 0.5867], ["O", "4c", 0.2535, 0, 0.795]], "relaxed_in": "r²SCAN", "before_relaxation": {"source": "a calculated one from the Open Quantum Materials Database", "space_group": "Amm2", "cell": {"a": 6.067, "b": 5.178, "c": 12.171}, "sites": [["Cs", "2a", 0, 0, 0], ["Cs", "2b", 0.5, 0, 0.3731], ["Pd", "2a", 0, 0, 0.6891], ["Au", "2b", 0.5, 0, 0.6834], ["O", "4c", 0.2444, 0, 0.5783], ["O", "4c", 0.254, 0, 0.7942]]}}, "notes_on_the_results": {"notes": ["Through its 4 O, Pd shares edges with 2 Au. Through its 4 O, Au shares edges with 2 Pd. That count leaves out Cs.", "The magnetic order is undecided, since an order that lay near or below parallel spins in rougher runs has no final run on this structure.", "A distortion to a lower symmetry shifts atoms by up to 0.05 Å, which is averaged out in the structure that is given. Before that averaging, Pd has 4 O (1 at 1.94, 1 at 1.95 and 2 at 2.02 Å).", "Both edges of the gap belong to the minority spin. Its gap is called direct or indirect in the zone of the magnetic cell, which is twice as large as the crystal's primitive cell and folds its bands.", "Spin–orbit coupling changes the gap by at most a third, and on average narrows the direct gaps by under a third of the least one, so the bands are taken not to be inverted by it.", "Without a U, the gap in r²SCAN of a compound with moments on an open d shell can be several times too narrow."]}, "run_times": {"relaxation_and_ground_state": ["The learned potential PET-MAD, first guess at the structure, which DFT may not use (8 atoms): 13 s on 4 vCPUs (AMD EPYC).", "Our DFT code, r²SCAN single point, 9 runs: from 17 s (8 atoms, 96 k-points, light settings) to 31 s (16 atoms, 48 k-points, spin-polarised, light settings) on 4 vCPUs (Intel Xeon), summing to 3.6 min.", "Our DFT code, r²SCAN single point, 10 runs (spin-polarised): from 12 s (16 atoms, 48 k-points, light settings) to 3.8 min (32 atoms, 160 k-points) on 16 vCPUs (Intel Xeon), summing to 12 min.", "Our DFT code, r²SCAN relaxation, 3 runs (spin-polarised): from 25 s (8 atoms, 216 k-points, 5 steps) to 13 min (32 atoms, 160 k-points, 5 steps) on 16 vCPUs (Intel Xeon), summing to 17 min.", "Our DFT code, r²SCAN single point with band energies, 3 runs (16 atoms, spin-polarised): from 38 s (40 k-points, bands at 20 k-points) to 2.1 min (96 k-points, bands at 125 k-points) on 16 vCPUs (Intel Xeon), summing to 3.8 min.", "Our DFT code, r²SCAN+SOC single point with band energies, 2 runs (16 atoms, 40 k-points): 50 s (bands at 20 k-points) and 51 s (with a search for the band edges over many further k-points) on 16 vCPUs (Intel Xeon).", "Together these used 9.5 vCPU-hours."]}}